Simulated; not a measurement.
{"formula": "La7YAl8O24", "space_group": "Pm-3m", "property": "band gap under pressure", "method": {"name": "r²SCAN, from cells of slightly less and more volume with the shape and atoms relaxed, at 0 K", "program": "dft", "known_error": "In our tests of r²SCAN on nine mostly stiff crystals without moments, the gap's dE/d ln V was on average 1.0 eV from the measured one and its dE/dP 7 meV per GPa, though a soft crystal's error per GPa can be many times that."}, "notes": ["The remaining notes are on the crystal's structure and ground state.", "The gap in r²SCAN is typically 20 to 30% too narrow, by our tests."], "caution": "Some of these results are doubtful; see the notes after them.", "structure": {"cell": {"a": 7.549}, "sites": [["La", "1a", 0, 0, 0], ["La", "3c", 0, 0.5, 0.5], ["La", "3d", 0.5, 0, 0], ["Y", "1b", 0.5, 0.5, 0.5], ["Al", "8g", 0.2514, 0.2514, 0.2514], ["O", "12i", 0, 0.2506, 0.2506], ["O", "12j", 0.5, 0.253, 0.253]], "relaxed_in": "r²SCAN", "starting_structure": "a calculated one from the Materials Project"}, "values": {"gap_slope_with_pressure_meV_per_GPa": 9.7, "gap_slope_with_log_volume_eV": -2.07, "least_direct_gap_slope_with_log_volume_eV": null, "hydrostatic_bulk_modulus_GPa": 213}, "ground_state": {"method": "r²SCAN", "program": "dft", "energy_above_hull_meV_per_atom": 20, "band_gap_eV": 3.93, "magnetic_order": "none"}, "notes_on_the_results": {"notes": ["With 2% less and more volume (steps of 0.02 in ln V), and the shape and atoms relaxed, the pressure changes by +4.44 and −4.08 GPa, which is a bulk modulus of 213 GPa.", "The r²SCAN gap changes by +41 meV when squeezed and by −41 meV when stretched, so dE/d ln V is −2.07 eV and dE/dP is 9.7 meV per GPa.", "The least direct gap is given no slope, since the cell folds the bands of a smaller one.", "Its elastic constants didn't settle whether the structure is mechanically stable, and these results are for it with its symmetry kept."]}, "run_times": {"this_property": ["r²SCAN relaxation in a fixed cell, 3 runs (40 atoms, 5×5×5 k-mesh): from 12 s (1 step) to 18 s (3 steps) on 16 vCPUs (AMD EPYC), summing to 46 s.", "r²SCAN single point with band energies, 3 runs (40 atoms, 3×3×3 k-mesh, bands at 16 k-points): 8 to 10 s each on 16 vCPUs (AMD EPYC), summing to 27 s.", "Together these used 19 vCPU-minutes."]}}